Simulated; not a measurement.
{"formula": "Y6Zn23", "space_group": "Fm-3m", "property": "relaxed structure and formation energy", "method": {"name": "r²SCAN", "program": "dft", "known_error": "On alloys and other crystals with few anions or none in our tests, it missed measured formation enthalpies by 0.05 eV per atom and volumes by 1.5% on average. Its competing phases and elements may have used one too. Put on one zero, their energies agreed within 0.13 meV per atom in nine of ten, but about one magnetic run in fifty ended in another state."}, "notes": ["A learned potential took the relaxation's first steps, and DFT finished it. No distortion of lower symmetry was looked for, except any that an order of spins or orbitals brings, so the crystal may be unstable against one.", "The hull is built from a list of measured and predicted phases of these elements, in the same method. Most of those were relaxed by a learned potential and then loosely by DFT, which in a few left the potential's cell as it was.", "In our tests the cohesive energies of 22 transition metals missed by 0.4 eV per atom on average, and a compound carries its elements' errors in proportion.", "The states at the Fermi level are averaged over about 0.1 eV.", "A label such as Zn1 counts that element's sites, in the structure's order.", "The formation energy is relative to hcp Y (ferromagnetic in r²SCAN, unlike the real metal; the moments lower it by about 40 meV per atom) and hcp Zn.", "Our list of phases has no other structure of this formula, so none was compared."], "values": {"formation_energy_eV_per_atom": -0.356, "energy_above_hull_meV_per_atom": 19, "cohesive_energy_eV_per_atom": 2.38, "band_gap_eV": 0.0, "states_at_fermi_level_per_eV_per_atom": 0.31, "unenhanced_sommerfeld_coefficient_mJ_per_K2_per_mol_of_atoms": 0.73, "density_g_per_cm3": 6.82, "volume_Å3_per_atom": 17.1, "magnetic_order": "none", "dimensions_of_bonding": 3, "is_polar": false, "nearest_neighbours_Å": {"Zn–Zn": 2.57, "Y–Zn": 3.05}, "neighbours": {"Y": "12 Zn (4 at 3.05, 4 at 3.10 and 4 at 3.18 Å) and 4 Y at 3.70 Å [1 more Zn at 3.66 Å]", "Zn1": "8 Zn at 2.70 Å [cube]", "Zn2": "8 Zn (4 at 2.57 and 4 at 2.73 Å) and 4 Y at 3.18 Å [icosahedron]", "Zn3": "10 Zn (4 at 2.70, 3 at 2.73 and 3 at 3.11 Å) and 3 Y at 3.05 Å", "Zn4": "9 Zn (3 at 2.57, 3 at 2.70 and 3 at 2.76 Å) and 3 Y at 3.10 Å [icosahedron]"}, "lowest_mixture_of_other_formulas": [{"formula": "Y3Zn11", "space_group": "Immm", "share_of_atoms": 0.845, "formation_energy_eV_per_atom": -0.381, "structure_is_from": "the Materials Project"}, {"formula": "YZn5", "space_group": "P6/mmm", "share_of_atoms": 0.155, "formation_energy_eV_per_atom": -0.345, "structure_is_from": "the Materials Project"}], "energy_above_that_mixture_meV_per_atom": 19}, "structure": {"cell": {"a": 12.565}, "sites": [["Y", "24e", 0.2915, 0, 0], ["Zn", "4a", 0, 0, 0], ["Zn", "24d", 0, 0.25, 0.25], ["Zn", "32f", 0.1239, 0.1239, 0.1239], ["Zn", "32f", 0.3277, 0.3277, 0.3277]], "relaxed_in": "r²SCAN", "before_relaxation": {"source": "a calculated one from the Materials Project", "space_group": "Fm-3m", "cell": {"a": 12.573}, "sites": [["Y", "24e", 0.2917, 0, 0], ["Zn", "4a", 0, 0, 0], ["Zn", "24d", 0, 0.25, 0.25], ["Zn", "32f", 0.1236, 0.1236, 0.1236], ["Zn", "32f", 0.3275, 0.3275, 0.3275]]}}, "notes_on_the_results": {"notes": ["The relaxed crystal is itself among the listed phases, one from the Materials Project, and the Materials Project or the COD lists a sample in its space group.", "No lower state came from starting with parallel spins."]}, "run_times": {"relaxation_and_ground_state": ["The learned potential PET-MAD, first guess at the structure, which DFT may not use (29 atoms): 9 s on 4 vCPUs (Intel Xeon).", "r²SCAN single point, 4 runs (29 atoms): from 10 s (4×4×4 k-mesh, light settings) to 39 s (4×4×4 k-mesh, spin-polarised, light settings) on 4 vCPUs (AMD EPYC), summing to 1.9 min.", "r²SCAN single point (29 atoms, 6×6×6 k-mesh): 13 s on 16 vCPUs (AMD EPYC).", "r²SCAN relaxation (29 atoms, 5×5×5 k-mesh, 3 steps): 14 s on 16 vCPUs (AMD EPYC).", "r²SCAN single point with band energies (29 atoms, 5×5×5 k-mesh, bands at 32 k-points): 21 s on 16 vCPUs (AMD EPYC).", "Together these used 21 vCPU-minutes."]}}